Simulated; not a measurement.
{"film": "amorphous GeO₂", "guest": "Au", "charge": "+1", "method": "Plane-wave PAW DFT in our DFT code, at Γ, in fixed periodic cells with one added atom of the guest. Many starts were proposed by a learned potential, and r²SCAN found every structure here, with a cutoff of 330 eV, coarse grids and a held total spin. Energies are single points at those structures, with a free spin and the program's search for lower electronic states, in r²SCAN, r²SCAN+rVV10 and PBEsol at 570 eV, and in HSE06 and DD-PBE0 at 510 eV. (The cutoffs are smooth, and the program's warnings quote their upper ends, 10% higher.) Another method may prefer another site, spin or path than r²SCAN's. DD-PBE0 is PBE0 with 1/ε∞ of exact exchange, here 0.4. A full shell with a wide gap was tested for a magnetic state only in r²SCAN. There is no spin–orbit coupling, and no thermal or zero-point term. A cell's highest filled and lowest empty Kohn–Sham levels are given where they lie at the guest, shifted for its images, which can put them outside the gap.", "cells": "The film is modelled by 6 periodic cells, with no surface, which were chosen from 11 for a low energy and a wide gap. First the learned potential PET-MAD-S 1.6 quenched them from the melt at a median rate of about 60 K/ps, with springs to keep hot anions from pairing. r²SCAN, in an earlier build of our DFT code, then aged each by keeping whichever of over 100 local disturbances lowered it, and r²SCAN+rVV10 relaxed it to zero stress. This record uses 2 of them.", "check_against_measurements": "This film and charge haven't been checked. In the method's main check, which it missed, singly charged ions' barriers in SiO₂ and As₂Se₃ were about a quarter too low. Six looser comparisons were from 56% too low to 31% too high, and four disputed or doubtful measurements were missed by factors of 2 to 9.", "known_errors": "Cells' barriers scatter by a median 21% of their mean. A missed chain leaves a barrier too high, and a missed site too low. Searched twice as hard from another seed, 11 barriers under 2.8 eV moved by a mean of 7% (37% at worst). Higher ones are usually too high: 11 moved by a mean of 12% (39% at worst), mostly downwards. The RPA, at r²SCAN's structures, differed from 113 full shells' barriers by a mean of 4%, and VASP's r²SCAN from 14 barriers by 1%. In cells four times as large, 9 barriers at charge +1 moved by a mean of 1.4%, and 3 other saddles weren't found again. Real films have rarer and deeper traps, and other defects, than a few small cells do.", "film_alone": {"atoms_in_a_cell": {"Ge": 36, "O": 72}, "density_g_per_cm3": 3.45, "r²SCAN_permittivity_at_Γ_as_a_median_of_three_cells": {"static": 5.12, "optical": 2.5}, "gap_at_Γ_eV": {"r²SCAN": 4.08, "r²SCAN+rVV10": 4.04, "PBEsol": 3.39, "HSE06": 5.33, "DD-PBE0": 7.73}}, "definitions": "A cell's barrier is the highest top on the lowest chain of hops found that takes the guest from its lowest site to a site at least 10 Å away, and counts from the lowest site. The search, in r²SCAN, pulled the guest from the low sites in many directions, ran elastic bands between some of them, converged the saddles that mattered, and relaxed to both sides of each. The other methods were run only at the first site and r²SCAN's one or two highest tops, so they can miss their own highest. It's that atom's own barrier, with no field and no other defect. The charge is the whole cell's, and the barrier has no correction for its images. The film's strain energy is that of its atoms as they stand, with the guest taken away, over the untouched film. Its lasting change compares the last site with the first, each emptied and relaxed. Two of the film's atoms count as bonded up to 0.33 Å over their covalent radii's sum, unless both are Si, Ge, B or P and they share two or more N, O or C neighbours. A bond is listed as broken or made only if their distance also changes by over 0.5 Å, and a metal's contacts with metals, Si or Ge aren't listed.", "this_charge's_mean_energy_over_the_stablest_at_mid-gap_eV": {"r²SCAN": 0.0, "HSE06": 0.0}, "mean_barrier_eV": {"r²SCAN": 0.9, "r²SCAN+rVV10": 0.89, "PBEsol": 0.92, "HSE06": 0.88, "DD-PBE0": 0.9}, "methods_spread_percent_of_r²SCAN's": 4, "methods_agree_on_the_cells'_order": true, "rates": {"about": "log₁₀ of the rate a second of such a move, from each method's mean barrier, with an assumed prefactor of 10¹³ a second, no field, and the film and the charge unchanged. An error of 0.2 eV is 1.5 powers of ten at 400 °C.", "100 °C": {"r²SCAN": 0.8, "r²SCAN+rVV10": 1.0, "PBEsol": 0.6, "HSE06": 1.1, "DD-PBE0": 0.8, "r²SCAN's_slowest_and_fastest_cells": [-0.5, 2.1]}, "400 °C": {"r²SCAN": 6.3, "r²SCAN+rVV10": 6.3, "PBEsol": 6.1, "HSE06": 6.4, "DD-PBE0": 6.3, "r²SCAN's_slowest_and_fastest_cells": [5.5, 7.0]}}, "by_cell": {"cell 1": {"search": "156 pulls and 12 bands met 62 sites and 23 converged saddles, in 4,636 force calls, of which the last 3,900 gained little or nothing.", "barrier_eV": {"r²SCAN": 1.0, "r²SCAN+rVV10": 0.98, "PBEsol": 1.09, "HSE06": 0.98, "DD-PBE0": 1.04}, "r²SCAN": {"lowest_site": {"film's_bonds_changed": "none", "neighbours_Å": "O 2.01, O 2.04", "guest's_Bader_charge_e": 0.54, "cell's_moment_μB": 0, "highest_filled_level": {"over_the_film's_valence_edge_eV": 0.15, "share_on_the_guest": 0.77}, "film's_strain_energy_eV": 0.65, "atoms_within_3.6_Å_of_the_guest_xyz": "O -1.60 -1.16 0.36; O 1.64 1.21 -0.12; O 1.95 -0.13 2.28; Ge -1.81 -1.51 2.13; Ge 2.63 1.20 1.39; Ge 1.81 2.16 -1.67; O 0.41 1.87 -2.66; Ge -1.94 -2.63 -0.69; O -1.84 -1.87 -2.26; O -0.33 -2.11 2.77"}, "highest_top": {"distance_from_the_lowest_site_Å": 2.3, "film's_bonds_changed_since_then": "none", "neighbours_Å": "O 2.24", "guest's_Bader_charge_e": 0.64, "cell's_moment_μB": 0, "highest_filled_level": {"over_the_film's_valence_edge_eV": -0.03, "share_on_the_guest": 0.73}, "lowest_empty_level": {"over_the_film's_valence_edge_eV": 2.58, "share_on_the_guest": 0.44}, "film's_strain_energy_eV": 0.64, "atoms_within_3.6_Å_of_the_guest_xyz": "O 0.40 -1.86 1.17; O -1.26 2.26 -0.95; O 2.13 0.92 -1.60; O 0.15 -2.70 -1.32; O 1.09 3.04 0.20; O -3.15 0.76 0.88; Ge -0.62 3.36 0.30; O -2.54 -2.12 -0.98; Ge 0.05 -3.45 0.27; O 3.42 0.29 0.90"}, "hops": [{"top_eV": 1.0, "neighbours_at_the_top_Å": "O 2.24", "next_site_eV": 0.43, "neighbours_there_Å": "O 2.12, O 2.13", "guest_moves_Å": 3.1, "film's_largest_move_Å": 0.3, "lesser_sites_passed": 2}, {"top_eV": 0.98, "neighbours_at_the_top_Å": "O 2.31, O 2.51", "next_site_eV": 0.2, "neighbours_there_Å": "O 2.08, O 2.12", "guest_moves_Å": 3.2, "film's_largest_move_Å": 0.5}, {"top_eV": 0.57, "neighbours_at_the_top_Å": "O 2.14, O 2.46, O 2.47", "next_site_eV": 0.27, "neighbours_there_Å": "O 2.09, O 2.10", "guest_moves_Å": 2.7, "film's_largest_move_Å": 0.4, "lesser_sites_passed": 1}, {"top_eV": 0.67, "neighbours_at_the_top_Å": "O 2.12, O 2.48, O 2.49", "next_site_eV": 0.28, "neighbours_there_Å": "O 2.08, O 2.12", "guest_moves_Å": 1.3, "film's_largest_move_Å": 0.7}, {"top_eV": 0.67, "neighbours_at_the_top_Å": "O 2.24, O 2.58, O 2.59", "next_site_eV": 0.14, "neighbours_there_Å": "O 2.09, O 2.10", "guest_moves_Å": 2.6, "film's_largest_move_Å": 0.4, "lesser_sites_passed": 1}, {"top_eV": 0.94, "neighbours_at_the_top_Å": "O 2.24, O 2.42", "next_site_eV": 0.47, "neighbours_there_Å": "O 2.01, O 2.03", "guest_moves_Å": 3.5, "film's_largest_move_Å": 0.5, "lesser_sites_passed": 2}], "film's_bonds_changed_at_the_end": "none", "lasting_change_in_the_film_eV": 0.0}}, "cell 2": {"search": "395 pulls and 19 bands met 79 sites and 31 converged saddles, in 7,907 force calls, of which the last 3,762 gained little or nothing.", "barrier_eV": {"r²SCAN": 0.81, "r²SCAN+rVV10": 0.81, "PBEsol": 0.74, "HSE06": 0.79, "DD-PBE0": 0.76}, "r²SCAN": {"lowest_site": {"film's_bonds_changed": "none", "neighbours_Å": "O 2.08, O 2.10", "guest's_Bader_charge_e": 0.57, "cell's_moment_μB": 0, "highest_filled_level": {"over_the_film's_valence_edge_eV": 0.07, "share_on_the_guest": 0.76}, "film's_strain_energy_eV": 0.52, "atoms_within_3.6_Å_of_the_guest_xyz": "O 0.49 1.35 1.51; O -0.17 -1.29 -1.64; O 2.33 -0.17 -1.82; O 3.00 -0.53 0.97; Ge 1.85 2.46 1.00; Ge 1.25 -1.19 -2.76; O 2.60 1.91 -0.46; Ge -0.97 -2.91 -1.44; Ge -0.41 1.93 2.96; O 0.81 2.04 -2.83; O -2.44 -2.56 -0.61"}, "highest_top": {"distance_from_the_lowest_site_Å": 1.8, "film's_bonds_changed_since_then": "none", "neighbours_Å": "O 2.20, O 2.31", "guest's_Bader_charge_e": 0.6, "cell's_moment_μB": 0, "highest_filled_level": {"over_the_film's_valence_edge_eV": -0.01, "share_on_the_guest": 0.71}, "film's_strain_energy_eV": 0.45, "atoms_within_3.6_Å_of_the_guest_xyz": "O 1.95 0.86 0.54; O -1.15 0.01 -2.01; O -0.84 -2.39 -0.93; Ge 2.56 0.85 -1.15; O 1.31 1.26 -2.32; O -0.54 2.69 1.15; Ge -2.03 -1.55 -1.91; Ge 0.18 0.20 -3.19; O 2.94 -0.82 -1.55"}, "hops": [{"top_eV": 0.81, "neighbours_at_the_top_Å": "O 2.20, O 2.31", "next_site_eV": 0.11, "neighbours_there_Å": "O 2.07, O 2.08", "guest_moves_Å": 3.8, "film's_largest_move_Å": 0.4, "lesser_sites_passed": 1}, {"top_eV": 0.74, "neighbours_at_the_top_Å": "O 2.21, O 2.48", "next_site_eV": 0.17, "neighbours_there_Å": "O 2.06, O 2.12", "guest_moves_Å": 4.6, "film's_largest_move_Å": 0.4, "lesser_sites_passed": 3}, {"top_eV": 0.43, "neighbours_at_the_top_Å": "O 2.11, O 2.40, O 2.46", "next_site_eV": 0.17, "neighbours_there_Å": "O 2.07, O 2.08", "guest_moves_Å": 1.1, "film's_largest_move_Å": 0.5}, {"top_eV": 0.79, "neighbours_at_the_top_Å": "O 2.11, O 2.32, O 2.50", "next_site_eV": 0.03, "neighbours_there_Å": "O 2.02, O 2.03", "guest_moves_Å": 1.9, "film's_largest_move_Å": 0.4}, {"top_eV": 0.66, "neighbours_at_the_top_Å": "O 2.13, O 2.35, O 2.46", "next_site_eV": 0.08, "neighbours_there_Å": "O 2.09, O 2.09", "guest_moves_Å": 2.4, "film's_largest_move_Å": 0.2, "lesser_sites_passed": 1}, {"top_eV": 0.61, "neighbours_at_the_top_Å": "O 2.15, O 2.37, O 2.48", "next_site_eV": 0.41, "neighbours_there_Å": "O 2.10, O 2.13", "guest_moves_Å": 1.4, "film's_largest_move_Å": 0.3}], "film's_bonds_changed_at_the_end": "none", "lasting_change_in_the_film_eV": 0.0}}}, "run_times": ["further relaxations at one charge, in r²SCAN at the searches' cutoff, in our DFT code, 2 runs (109 atoms): 63 to 64 s each on one H100.", "a stretch of the search for hops, in r²SCAN at the searches' cutoff, in our DFT code, 2 runs (109 atoms): 547 to 1,010 s each on one H100.", "single points in r²SCAN, with the search for lower states, in our DFT code, 6 runs (108 to 109 atoms): 181 to 911 s each on 8 vCPUs (AMD EPYC 9755).", "single points in r²SCAN, then r²SCAN+rVV10, then PBEsol, with the search for lower states, in our DFT code, 6 runs (109 atoms): 142 to 256 s each on 8 vCPUs (AMD EPYC 9755).", "single points in HSE06, then DD-PBE0, with the search for lower states, in our DFT code, 5 runs (109 atoms): 17 to 24 s each on one H100.", "relaxations of the film with the guest taken out, in r²SCAN at the searches' cutoff, in our DFT code, 2 runs (108 atoms): 184 to 187 s each on 4 vCPUs (AMD EPYC 9755).", "single points in HSE06, then DD-PBE0, with the search for lower states, in our DFT code (109 atoms): 433 s on 16 vCPUs (Intel Xeon 6975P-C)."]}